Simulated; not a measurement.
{"formula": "La3TiIn12", "space_group": "P4/mmm", "property": "orbital make-up of the electronic states", "method": {"name": "r²SCAN, with Löwdin's projections of the states", "program": "our DFT code", "known_error": "In our tests on 61 crystals, our DFT code and VASP agreed within 0.05 eV on a centre and 1 point on a share nine times in ten, but another choice of orbitals often changes a share by 10 to 60% of itself, and typically moves a centre by 0.1 eV, or by 0.3 for an early metal's d and 0.7 for a metal's p."}, "notes": ["Our DFT code projects the states on free atoms' orbitals, made orthogonal by Löwdin's method, and our own script averages over energy, so counts and shares are approximate.", "A shell's centre is the mean energy of the middle 80% of its filled states, over all its element's atoms, and its marks are the means around their 10% and 90% points. Its count includes its share of the bonds, so a formally empty shell has one too.", "Energies are from the Fermi level, and states are counted down to −12 eV, or −17 for La 5d, Ti 3d, In 5s and In 5p. A shell may have gaps between its marks, so its centre is a mean and needn't be a level. Weight in a distant band can pull a mark far out, and the centre too.", "Densities of states are of both spins, and are converged to about 5%, except beside narrow peaks and in dips. Those at the Fermi level are averaged over about 0.1 eV, so beside a steep edge they take in its tail.", "The rest of the states lies in shells that aren't named, such as most elements' outer s, or in no orbital, as between the atoms. Most metals' empty p shells aren't projected on, so their neighbours' counts and shares take in part of that weight.", "The d shell of La is wide enough to take in part of the neighbours' states, so its weight in the filled states and at the Fermi level can be too high.", "The f shell of La is empty in the free atom, so its count is mixed in from other states, and its weight in the filled states and at the Fermi level depends much on the projection.", "These states are calculated without spin–orbit coupling, which would split In 5p."], "caution": "The crystal's structure or ground state is in some doubt; see the notes after the results.", "values": {"filled_shells": {"La 5d": {"electrons_per_atom": 2.5, "centre_eV": -2.1, "lower_mark_eV": -5.6, "upper_mark_eV": -0.4}, "La 4f": {"electrons_per_atom": 0.1, "centre_eV": -1.12, "lower_mark_eV": -3.8, "upper_mark_eV": -0.1}, "Ti 3d": {"electrons_per_atom": 2.9, "centre_eV": -1.23, "lower_mark_eV": -3.9, "upper_mark_eV": -0.2}, "In 5s": {"electrons_per_atom": 1.1, "centre_eV": -5.22, "lower_mark_eV": -8.0, "upper_mark_eV": -2.0}, "In 5p": {"electrons_per_atom": 1.9, "centre_eV": -2.8, "lower_mark_eV": -6.9, "upper_mark_eV": -0.6}}, "states_at_the_fermi_level_per_eV_per_atom": 0.51, "mean_states_per_eV_per_atom_in_ranges_from_the_fermi_level": {"−1.5 to 0 eV": 0.61, "−0.3 to 0 eV": 0.57, "0 to 0.3 eV": 0.43, "0 to 1.5 eV": 0.59}, "shares_at_the_fermi_level_percent": {"In 5p": 39, "Ti 3d": 20, "La 5d": 20, "In 5s": 13, "La 4f": 5, "the rest": 3}, "states_at_the_fermi_level_per_eV_per_atom_of_its_element": {"La 5d": 0.53, "La 4f": 0.13, "Ti 3d": 1.61, "In 5s": 0.09, "In 5p": 0.26}}, "structure": {"cell": {"a": 4.699, "c": 18.597}, "sites": [["La", "1a", 0, 0, 0], ["La", "2g", 0, 0, 0.2623], ["Ti", "1b", 0, 0, 0.5], ["In", "1c", 0.5, 0.5, 0], ["In", "1d", 0.5, 0.5, 0.5], ["In", "2h", 0.5, 0.5, 0.2543], ["In", "4i", 0, 0.5, 0.1301], ["In", "4i", 0, 0.5, 0.391]], "relaxed_in": "r²SCAN", "starting_structure": "a calculated one from the Alexandria database"}, "ground_state": {"method": "r²SCAN", "program": "our DFT code", "energy_above_hull_meV_per_atom": 45, "magnetic_order": "antiferromagnetic"}, "notes_on_the_results": {"notes": ["Within 1.5 eV of the Fermi level the density of states, per eV and atom and averaged over about 0.1 eV, is highest (0.89) at −1.25 eV. It stays above half of that from −1.98 to −0.68 eV, which reaches beyond those 1.5 eV. Within 1.5 eV of the Fermi level it is lowest (0.41) at +0.20 eV.", "The remaining notes are on the crystal's structure and ground state.", "Only some starts reach its moments, and DFT often gives such a metal moments that the real one lacks, so this one's may not be real."]}, "run_times": {"this_property": ["Our DFT code, r²SCAN single point with density of states, 2 runs (32 atoms, 400-point k-mesh for the density of states, spin-polarised): 3.1 min (108 k-points) and 7.4 min (192 k-points) on 16 vCPUs."]}}